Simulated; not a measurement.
{"formula": "K2MgH4", "space_group": "I4/mmm", "property": "point defect", "of": {"defect": "Sr on K's site"}, "method": {"name": "HSE06 supercell at one k-point, with the atoms held where r²SCAN left them after a search in PBEsol, and corrected for its size", "program": "VASP 6.6.1, with our DFT code for the band gap and the permittivities, and pydefect 0.10.1 for the correction"}, "notes": ["Charges from +1 to −1 were calculated, in a supercell of 63 atoms whose images lie 10.9 Å apart. There, at one mean-value k-point, away from Γ, VASP relaxed ten defect structures with PBEsol, and then, with r²SCAN, the best at each charge that the defect held. A relaxation stops, often at its first step in the second functional, once it is predicted to gain under 4 meV more in the first or 8 meV in the second, and that gain is counted. One that runs out of steps may have up to 50 meV left. The size correction (after Kumagai and Oba) uses a static permittivity of 6.4 to 7.6 by axis.", "Only the nearest neighbours are listed, so longer bonds may be left out.", "The remaining notes are on the crystal's structure and ground state.", "The gap in r²SCAN is typically 20 to 30% too narrow, by our tests."], "caution": "Some of these results are doubtful; see the notes after them.", "structure": {"cell": {"a": 4.009, "c": 13.529}, "sites": [["K", "4e", 0, 0, 0.3558], ["Mg", "2a", 0, 0, 0], ["H", "4c", 0, 0.5, 0], ["H", "4e", 0, 0, 0.1479]], "relaxed_in": "r²SCAN", "starting_structure": "a measured one, of the deuterated compound, from the Crystallography Open Database"}, "values": {"host_band_gap_eV": 4.51, "stable_charges": [1, 0], "transition_levels": [{"charges": "+1/0", "above_valence_band_eV": null, "below_conduction_band_eV": null}]}, "ground_state": {"method": "r²SCAN", "program": "our DFT code", "energy_above_hull_meV_per_atom": 0, "magnetic_order": "none"}, "notes_on_the_results": {"notes": ["VASP then ran HSE06 on three of the defect's structures and on the perfect cell, with the atoms held. Those are the states that were stable in r²SCAN or might become so, and the hybrid hasn't tested any other charge. The valence-band top is the perfect cell's highest level, moved by r²SCAN's step from its k-point to the true top, and the gap of 4.5 eV is HSE06's by our DFT code.", "A carrier is widely spread in the hybrid. In so small a cell its exchange with itself and the size correction then make its level too deep, so that isn't settled.", "As the Fermi level rises through the gap, the defect's charge goes from +1 to 0. (+1/0) isn't settled, and came out 4.29 eV above the valence-band top and 0.22 eV below the conduction-band bottom. No negative state was found to be stable in the gap (though the crossing (0/−1) lies only 0.21 eV inside the conduction band).", "Counting from the valence-band top, the study from r²SCAN's energies, in the same gap, has (+1/0) shallow, about 0.12 eV from the conduction-band bottom by a hydrogen-like model.", "At a charge of +1, it has 9 H at 2.53 to 2.83 Å, where K had 9 H at 2.80 to 2.83 Å. At a charge of 0, with one unpaired electron, it has 9 H at 2.55 to 2.81 Å, where K had 9 H at 2.80 to 2.83 Å.", "At a charge of 0 a carrier has a wide orbital, which in so small a cell gains up to 0.13 eV too much by exchange with itself, so it may be bound that much less.", "At a charge of −1 the extra electrons spread widely from each of the search's usual starting structures that settled in PBEsol, whose conduction band lies too low. So four distorted starting structures were relaxed again at a k-point where that band lies 0.39 eV higher. None gave a settled structure with those electrons localised in the gap. A DX centre isn't ruled out.", "HSE06 often makes so wide a gap too narrow, by a few tenths of an eV or, in the widest, by over 2 eV, so levels may lie further from one edge or both than is given, and one just inside the true gap may be missed."], "on_the_method": {"known_error": "Twenty donors' levels were 0.13 eV from measured ones on average, but the eight deeper than 0.1 eV were 0.3 off and the worst 1.2."}}, "run_times": {"this_property": ["Our DFT code, r²SCAN single point (7 atoms, 100 k-points): 4 s on 4 vCPUs (AMD EPYC).", "Our DFT code, HSE06 single point with band energies (7 atoms, 75 k-points, bands at 5 k-points): 17 s on 16 vCPUs (AMD EPYC).", "Our DFT code, r²SCAN single point with band energies (7 atoms, 147 k-points, bands at 4 k-points): 4 s on 4 vCPUs (AMD EPYC).", "Our DFT code, r²SCAN DFPT Γ-point phonons, permittivity and Born charges with their ground state (7 atoms, 100 k-points, further k-points of its own for the field's response): 17 s on 4 vCPUs (AMD EPYC).", "pydefect, finite-size charge corrections, 12 runs: 2 to 3 s each on 4 vCPUs (AMD EPYC), summing to 27 s.", "Its runs, timed or not, include those on the perfect crystal, and the semilocal search for the defect's structures."]}}